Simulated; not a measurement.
{"formula": "RbAgScBr5", "space_group": "C2/c", "property": "band gap", "method": {"name": "HSE06, without phonons or spin–orbit coupling, but for the values that name the coupling", "program": "dft", "known_error": "In our tests on 80 compounds of Cu or Ag, HSE06 missed the measured gap by 0.35 eV on average, and was usually too narrow."}, "values": {"band_gap_eV": 3.5, "gap_type": "direct", "valence_top_at": "Γ", "conduction_bottom_at": "Γ", "least_direct_gap_eV": 3.5, "band_gap_with_spin_orbit_eV": 3.46}, "structure": {"cell": {"a": 8.671, "b": 12.372, "c": 9.955, "beta": 106.8}, "sites": [["Rb", "4e", 0, 0.3556, 0.25], ["Ag", "4e", 0, 0.6693, 0.25], ["Sc", "4a", 0, 0, 0], ["Br", "4e", 0, 0.0767, 0.25], ["Br", "8f", 0.1099, 0.1913, 0.5931], ["Br", "8f", 0.1985, 0.4344, 0.9674]], "relaxed_in": "r²SCAN+rVV10", "starting_structure": "a calculated one from the Alexandria database"}, "ground_state": {"method": "r²SCAN+rVV10", "program": "dft", "energy_above_hull_meV_per_atom": 52, "band_gap_eV": 2.51, "magnetic_order": "none"}, "notes_on_the_results": {"notes": ["The gap with spin–orbit coupling is HSE06's, less the 0.04 eV that the coupling takes from the gap in r²SCAN on this structure."]}, "run_times": {"this_property": ["HSE06 single point with band energies (16 atoms, 18 k-points, bands at 4 k-points): 23 s on 16 vCPUs (Intel Xeon).", "r²SCAN single point (16 atoms, 18 k-points): 8 s on 4 vCPUs (AMD EPYC).", "r²SCAN single point (16 atoms, 84 k-points): 8 s on 16 vCPUs (AMD EPYC).", "r²SCAN single point with band energies (16 atoms, 18 k-points, bands at 55 k-points): 7 s on 16 vCPUs (AMD EPYC).", "r²SCAN single point with band energies (16 atoms, 18 k-points, bands at 5 k-points): 9 s on 4 vCPUs (AMD EPYC).", "r²SCAN+SOC single point with band energies (16 atoms, 18 k-points, with a search for the band edges over many further k-points): 11 s on 16 vCPUs (Intel Xeon).", "Together these used 14 vCPU-minutes.", "Of these, the runs added for a study of the band edges with spin–orbit coupling (methods run: r²SCAN, r²SCAN+SOC) used 8.1 vCPU-minutes.", "A calculation may also rest on runs that weren't added for it."]}}